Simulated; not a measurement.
{"formula": "SrZn2(AsO4)2", "space_group": "P2_1/c", "property": "point defect", "of": {"defect": "As vacancy", "site": ["As", "4e", 0.4503, 0.7033, 0.062]}, "method": {"name": "DD-RSH-CAM supercell at one k-point, with the atoms held where r²SCAN left them after a search in PBEsol, and corrected for its size", "program": "VASP 6.6.1, with our DFT code for the band gap and the permittivities, and pydefect 0.10.1 for the correction"}, "notes": ["Only the nearest neighbours are listed, so longer bonds may be left out.", "The remaining notes are on the crystal's structure and ground state.", "The gap in r²SCAN is typically 20 to 30% too narrow, by our tests."], "caution": "Some of these results are doubtful; see the notes after them.", "structure": {"cell": {"a": 8.597, "b": 9.753, "c": 9.278, "beta": 92.06}, "sites": [["Sr", "4e", 0.2487, 0.0834, 0.1149], ["Zn", "4e", 0.0769, 0.6851, 0.0485], ["Zn", "4e", 0.4276, 0.0735, 0.7217], ["As", "4e", 0.0595, 0.0827, 0.7512], ["As", "4e", 0.4503, 0.7033, 0.062], ["O", "4e", 0.0195, 0.0647, 0.312], ["O", "4e", 0.0607, 0.6255, 0.6151], ["O", "4e", 0.0693, 0.2002, 0.6189], ["O", "4e", 0.2382, 0.0664, 0.8324], ["O", "4e", 0.2832, 0.6322, 0.0002], ["O", "4e", 0.4164, 0.2056, 0.5677], ["O", "4e", 0.4283, 0.6331, 0.6186], ["O", "4e", 0.4746, 0.1037, 0.3025]], "relaxed_in": "r²SCAN", "starting_structure": "a measured one from the Crystallography Open Database"}, "values": {"host_band_gap_eV": 7.7, "stable_charges": null, "transition_levels": [{"charges": "+3/+2", "above_valence_band_eV": 0.01, "below_conduction_band_eV": 7.69}, {"charges": "+2/0", "above_valence_band_eV": null, "below_conduction_band_eV": null}, {"charges": "0/-1", "above_valence_band_eV": 4.61, "below_conduction_band_eV": 3.09}, {"charges": "-1/-3", "above_valence_band_eV": 5.61, "below_conduction_band_eV": 2.09}, {"charges": "-3/-5", "above_valence_band_eV": 7.02, "below_conduction_band_eV": 0.68}]}, "ground_state": {"method": "r²SCAN", "program": "our DFT code", "energy_above_hull_meV_per_atom": 0, "magnetic_order": "none"}, "notes_on_the_results": {"notes": ["Charges from +3 to −5 were calculated, in a supercell of 104 atoms whose images lie 12.4 Å apart. There, at one mean-value k-point, away from Γ, VASP relaxed 75 defect structures with PBEsol, and then, with r²SCAN, the best at each charge that the defect held. A relaxation stops, often at its first step in the second functional, once it is predicted to gain under 4 meV more in the first or 8 meV in the second, and that gain is counted. One that runs out of steps may have up to 50 meV left. The size correction (after Kumagai and Oba) uses a static permittivity of 7.1 to 7.6 by axis. Of two sites it is on the one that is lowest at a charge of −5, by 1.50 eV in PBEsol. Its other charges were started only there, and on another site its levels may differ.", "VASP then ran DD-RSH-CAM on nine of the defect's structures and on the perfect cell, with the atoms held. Those are the states that were stable in r²SCAN or might become so, and the hybrid hasn't tested any other charge. The valence-band top is the perfect cell's highest level, moved by r²SCAN's step from its k-point to the true top, and the gap of 7.7 eV is DD-RSH-CAM's by our DFT code. DD-RSH-CAM's share of exact exchange falls from 100% at short range to 35% at long range, which is the inverse of the crystal's electronic permittivity, and is half way between at 0.4 Å.", "At a charge of +1 it was run only without spin, between two states that have spin. So a lower state there may have been missed, and the level that skips it isn't settled.", "As the Fermi level rises through the gap, the defect's charge seems to go from +3 to +2, then 0, then −1, then −3, then −5. (+3/+2) lies 0.01 eV above the valence-band top and 7.69 eV below the conduction-band bottom. (+2/0) isn't settled, and came out 4.00 eV above the valence-band top and 3.70 eV below the conduction-band bottom. It takes more than one electron at once (negative U), and there the charge +1 lies 0.39 eV higher. (0/−1) lies 4.61 eV above the valence-band top and 3.09 eV below the conduction-band bottom. (−1/−3) lies 5.61 eV above the valence-band top and 2.09 eV below the conduction-band bottom. It takes more than one electron at once, but there the charge −2 lies 0.01 eV higher, so near that a negative U isn't shown. (−3/−5) lies 7.02 eV above the valence-band top and 0.68 eV below the conduction-band bottom. It takes more than one electron at once, but there the charge −4 lies 0.10 eV higher, so near that a negative U isn't shown.", "Counting from the valence-band top, the study from r²SCAN's energies, in HSE06's gap of 5.1 eV, has (+3/+2) at 0.06 eV; (+2/+1) at 1.61 eV; (+1/0) at 2.28 eV; (0/−1) at 2.83 eV; (−1/−2) at 3.45 eV; (−2/−3) at 3.77 eV; (−3/−5) at 4.82 eV. That puts (+3/+2) 5.01 eV, (+2/+1) 3.47 eV, (+1/0) 2.79 eV, (0/−1) 2.25 eV, (−1/−2) 1.63 eV, (−2/−3) 1.30 eV and (−3/−5) 0.25 eV below HSE06's conduction-band bottom.", "At a charge of −5, one Zn atom nearby moves 1.8 Å towards the site, and then has 3 O at 1.82 to 2.18 Å. At a charge of −3, one Zn atom nearby moves 1.9 Å towards the site, and then has 4 O at 1.94 to 2.16 Å, while one other Zn atom moves 1.4 Å towards the site, and two O have formed a bond of 1.48 Å. At a charge of −1, one Zn atom nearby moves 1.7 Å towards the site, and then has 4 O at 1.86 to 2.23 Å, and 3 atoms have between them formed 2 O–O bonds of 1.42 to 1.49 Å. At a charge of 0, with one unpaired electron and 78% of the atoms' spin on two O, one O atom nearby moves 2.0 Å, into the empty site, and then has 2 O at 1.37 Å. At a charge of +2, with one unpaired electron and 99% of the atoms' spin on four O, one O atom nearby moves 1.5 Å, and then has 1 O at 1.31 Å, while 3 other O atoms move 0.8 to 1.3 Å, and 4 atoms have between them formed 2 O–O bonds of 1.24 to 1.31 Å.", "At a charge of +3, DD-RSH-CAM leaves a force of 4.4 eV/Å, net of any in the perfect cell, on an atom, so that state might gain up to some tenths of an eV by relaxing.", "At a charge of −1 at least one starting structure didn't settle, or rearranged the whole cell, and is left out. At a charge of −3 or above, the vacancy's holes can bond the anions around it in many ways. So further starting structures brought those anions together, or moved one towards the empty site. The most promising new structures, if any, were also relaxed in r²SCAN, and count where it finds them clearly lower. A still lower one isn't ruled out. That near the valence-band top, and at so high a charge, (+3/+2) may not lie in the gap at all, given the error of the correction for the cell's size. At a charge of −5 the correction for the cell's size is 5.4 eV. It takes the charge as a point, and hasn't been tested here at so high a charge, so what rests on that state is less sure than usual.", "In the study in r²SCAN, the last hole at a charge of +3 is bound hardly more deeply, if at all, than one that traps itself in the perfect crystal, which gains 0.87 eV with its self-interaction avoided. So it may belong or pass to the host, and that charge may not be stable. In the study in r²SCAN, the last electron at a charge of −5 is bound hardly more deeply, if at all, than one that traps itself in the perfect crystal, which gains 0.45 eV with its self-interaction avoided. So it may belong or pass to the host, and that charge may not be stable. In our tests on nine oxides of Zn, Cd or main-group metals, DD-RSH-CAM's gap was always wider than the measured one, by 0.7 eV on average. So this gap may be too wide, and levels may lie nearer one edge or both than is given."], "on_the_method": {"known_error": "This sort of defect wasn't checked systematically, but donors' levels deeper than 0.1 eV were 0.4 eV from measured ones on average, and anion vacancies' 0.2 eV."}}, "run_times": {"this_property": ["Our DFT code, r²SCAN DFPT permittivity and Born charges with their ground state (52 atoms, 16 k-points, further k-points of its own for the field's response): 70 s on 16 vCPUs (AMD EPYC).", "Our DFT code, RPA@r²SCAN dielectric matrix at one q-point with its ground state (52 atoms, 1 k-point, 3,243 empty bands, 100 eV screening cutoff): 3.5 min on 16 vCPUs (AMD EPYC).", "Our DFT code, DD-RSH-CAM single point (52 atoms, 8 k-points): 4.0 min on 32 vCPUs (AMD EPYC).", "Our DFT code, r²SCAN single point (52 atoms, 16 k-points): 14 s on 16 vCPUs (AMD EPYC).", "Our DFT code, HSE06 single point (52 atoms, 8 k-points): 3.6 min on 32 vCPUs (AMD EPYC).", "Our DFT code, r²SCAN single point with band energies (52 atoms, 36 k-points, bands at 4 k-points): 24 s on 16 vCPUs (AMD EPYC).", "Our DFT code, r²SCAN DFPT Γ-point phonons, permittivity and Born charges with their ground state (52 atoms, 16 k-points, further k-points of its own for the field's response): 5.8 min on 16 vCPUs (AMD EPYC).", "pydefect, finite-size charge corrections, 88 runs: 2 to 4 s each on 4 vCPUs, summing to 3.5 min.", "Its runs, timed or not, include those on the perfect crystal, and the semilocal search for the defect's structures."]}}